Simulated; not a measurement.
{"formula": "NbCr4Sn", "space_group": "F-43m", "property": "orbital make-up of the electronic states", "method": {"name": "r²SCAN, with Löwdin's projections of the states", "program": "our DFT code", "known_error": "In our tests on 61 crystals, our DFT code and VASP agreed within 0.05 eV on a centre and 1 point on a share nine times in ten, but another choice of orbitals often changes a share by 10 to 60% of itself, and typically moves a centre by 0.1 eV, or by 0.3 for an early metal's d and 0.7 for a metal's p."}, "notes": ["Our DFT code projects the states on free atoms' orbitals, made orthogonal by Löwdin's method, and our own script averages over energy, so counts and shares are approximate.", "A shell's centre is the mean energy of the middle 80% of its filled states, over all its element's atoms, and its marks are the means around their 10% and 90% points. Its count includes its share of the bonds, so a formally empty shell has one too.", "Energies are from the Fermi level, and states are counted down to −17 eV. A shell may have gaps between its marks, so its centre is a mean and needn't be a level. Weight in a distant band can pull a mark far out, and the centre too.", "Densities of states are of both spins, and are converged to about 5%, except beside narrow peaks and in dips. Those at the Fermi level are averaged over about 0.1 eV, so beside a steep edge they take in its tail.", "The rest of the states lies in shells that aren't named, such as most elements' outer s, or in no orbital, as between the atoms. Most metals' empty p shells aren't projected on, so their neighbours' counts and shares take in part of that weight.", "These states are calculated without spin–orbit coupling, which would split Sn 5p.", "The remaining notes are on the crystal's structure and ground state.", "r²SCAN puts the magnetic metals Cr, Fe and Co too low in energy beside many of their compounds, so one that has been made can seem unstable, most of all where that element is among its competing phases."], "values": {"filled_shells": {"Nb 4d": {"electrons_per_atom": 4.4, "centre_eV": -2.34, "lower_mark_eV": -4.9, "upper_mark_eV": -0.8}, "Cr 3d": {"electrons_per_atom": 5.2, "centre_eV": -2.09, "lower_mark_eV": -4.0, "upper_mark_eV": -0.7}, "Sn 5s": {"electrons_per_atom": 1.1, "centre_eV": -9.14, "lower_mark_eV": -9.9, "upper_mark_eV": -6.0}, "Sn 5p": {"electrons_per_atom": 2.8, "centre_eV": -4.27, "lower_mark_eV": -5.9, "upper_mark_eV": -1.9}}, "states_at_the_fermi_level_per_eV_per_atom": 0.55, "mean_states_per_eV_per_atom_in_ranges_from_the_fermi_level": {"−1.5 to 0 eV": 0.96, "−0.3 to 0 eV": 0.53, "0 to 0.3 eV": 0.61, "0 to 1.5 eV": 1.24}, "shares_at_the_fermi_level_percent": {"Cr 3d": 81, "Nb 4d": 8, "Sn 5p": 2, "Sn 5s": 1, "the rest": 7}, "states_at_the_fermi_level_per_eV_per_atom_of_its_element": {"Nb 4d": 0.27, "Cr 3d": 0.67, "Sn 5s": 0.021, "Sn 5p": 0.082}}, "structure": {"cell": {"a": 6.921}, "sites": [["Nb", "4a", 0, 0, 0], ["Cr", "16e", 0.6251, 0.6251, 0.6251], ["Sn", "4c", 0.25, 0.25, 0.25]], "relaxed_in": "r²SCAN", "starting_structure": "a calculated one from the Alexandria database"}, "ground_state": {"method": "r²SCAN", "program": "our DFT code", "energy_above_hull_meV_per_atom": 272, "magnetic_order": "none"}, "notes_on_the_results": {"notes": ["Within 1.5 eV of the Fermi level the density of states, per eV and atom and averaged over about 0.1 eV, is highest (2.05) at +1.30 eV. Within 1.5 eV of the Fermi level it is lowest (0.39) at −0.40 eV."]}, "run_times": {"this_property": ["Our DFT code, r²SCAN single point with density of states (6 atoms, 9×9×9 k-mesh, 17×17×17 k-mesh for the density of states): 47 s on 4 vCPUs (Intel Xeon)."]}}